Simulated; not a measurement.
{"formula": "SbSiSe3", "space_group": "R-3", "property": "large polarons", "method": {"name": "r²SCAN+rVV10, by Fröhlich's model and Feynman's solution of it, from the band masses, the Born charges and the vibrations at Γ, with the response to a field in r²SCAN", "program": "dft", "known_error": "In our tests on six simple semiconductors and halides, the electrons' coupling lay within 20% of the value that follows from measurements in five (listed by Devreese, arXiv:cond-mat/0004497) and was half of it in CuCl (whose measured phonon we took from memory), and holes, edges of d or f bands and compounds of Pb, Bi or Po weren't tested."}, "notes": ["Spin–orbit coupling is left out. Where an edge is made of the levels of Sb or Se, other than s levels, it can change that carrier's mass severalfold, and the other values change with the mass.", "Masses are in electron masses, at the polar phonons' energy from each band edge, and α is the Fröhlich coupling. The model leaves out short-range forces, which can trap a carrier whatever its α.", "Here k is in the reciprocal vectors of the cell that is given.", "The remaining notes are on the crystal's structure and ground state.", "Without spin–orbit coupling, a narrow gap in r²SCAN+rVV10 of a compound of Sb, Te, Hg or Tl can be too wide as well as too narrow."], "caution": "Some of these results are doubtful; see the notes after them.", "structure": {"cell": {"a": 6.701, "c": 20.375}, "sites": [["Sb", "6c", 0, 0, 0.1663], ["Si", "6c", 0, 0, 0.4439], ["Se", "18f", 0.0004, 0.3259, 0.5902]], "relaxed_in": "r²SCAN+rVV10", "starting_structure": "a guess, made by putting other elements into a known structure and scaling its cell"}, "values": {"electron_frohlich_coupling": 0.59, "electron_polaron_binding_meV": 12, "electron_polaron_mass_m_e": 0.2, "hole_frohlich_coupling": 1.31, "hole_polaron_binding_meV": 28, "hole_polaron_mass_m_e": 0.84, "mean_longitudinal_polar_phonon_meV": 21}, "ground_state": {"method": "r²SCAN+rVV10", "program": "dft", "energy_above_hull_meV_per_atom": 24, "magnetic_order": "none"}, "notes_on_the_results": {"notes": ["ε∞ is 11.09 and ε₀ is 30.1, and 1/ε∞ − 1/ε₀, as a mean over directions, is 0.0531. The longitudinal polar modes that screen most lie between 16 and 51 meV. One mean stands for them only roughly.", "Electrons, at the zone-boundary point k = (0, 0, 1.5): the conductivity mass is 0.18, and α uses ⟨√m⟩² = 0.18. Summed over the polar modes, α is 0.59, and with a mean phonon of 21 meV the length √(ħ/2mω) is 31.7 Å. The polaron is bound by 12.2 meV, and its mass is 0.20.", "Holes, at the zone-boundary point k = (0, 0, 1.5): the conductivity mass is 0.58, and α uses ⟨√m⟩² = 0.91. Summed over the polar modes, α is 1.31, and with a mean phonon of 21 meV the length √(ħ/2mω) is 14.0 Å. The polaron is bound by 28.4 meV, and its mass is 0.84. With the band's anisotropy, the coupling adds to the polaron's mass, to first order, as α = 2.00 would in a round band. By direction and band, the masses run from about 0.20 to 2.3 or more, so one mass stands for them only roughly.", "Each band within 0.12 eV of an edge is calculated out to 0.4 Å⁻¹ from it, and interpolated smoothly between the calculated directions. The conductivity mass is from the carriers' mean squared speed in those bands, by Boltzmann's weights. Their kT is set to two fifths of the phonons' energy, so that a parabolic band's current would be carried at that energy.", "For the coupling and the range of masses, a band is taken as a parabola in each direction, which understates α and the polaron's mass where it flattens further out. Where it doesn't reach the phonons' energy, the parabola is fitted where it comes nearest to that, and is rough. In the coupling, a split-off band counts by its Boltzmann factor at 300 K, or is left out if it's over 0.04 eV away and flat in some direction. A polaron's mass is the conductivity mass times the factor that Feynman's whole solution gives for the ellipsoid that best fits its band.", "With so narrow a calculated gap, ε∞ and a light band's mass can be far off, and the polarons' values with them."]}, "run_times": {"this_property": ["r²SCAN+rVV10 finite-difference Γ-point phonons with their ground state (10 atoms, 196 k-points): 1.7 min on 16 vCPUs (AMD EPYC).", "r²SCAN DFPT permittivity and Born charges with their ground state (10 atoms, 196 k-points, 8×8×8 k-mesh for the density and further k-points of its own for the field's response): 3.0 min on 16 vCPUs (AMD EPYC).", "r²SCAN+rVV10 single point with band energies (10 atoms, 98 k-points, bands at 77 k-points): 7 s on 16 vCPUs (AMD EPYC).", "Together these used 78 vCPU-minutes."]}}